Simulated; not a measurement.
{"material": "amorphous SiO₂/largely crystalline HfO₂ with an oxide layer of 50% Po and 50% Th", "family": "dipole layers between amorphous silica and largely crystalline hafnia", "design": {"dopant": "Th", "codopant": "Po", "share": 50}, "added_cations_1e14_per_cm2": {"Po": 3.63, "Th": 3.63}, "method": "Learned potentials made this structure. NEP89 quenched the two films, and PET-MAD relaxed them, and then, with every mass set to 25 u, melted the middle of the stack at 5000 K, held it at 3200 K for 4.5 ps, cooled it to 1400 K in 9 ps and then to 100 K, and relaxed it. r²SCAN at 500 eV (PAW, Γ point, dipole correction) then relaxed it for up to 12 steps, towards 0.12 eV/Å. Atoms tagged 0 stayed where the potentials put them, and those tagged 2 moved as one body. The undoped stacks' and crystalline oxides' values were calculated beforehand in the DFT code, with the same PAW files. A threshold shift is the vacuum step of a blank, which is the same stack with a layer of HfO₂, less this stack's.", "check_against_measurements": "This method missed its check: for six elements, differences between mean shifts were 0.32 V off, where 0.25 was allowed and predicting no change gives 0.44. That supports a large change's direction, and not its size. The other quantities are unchecked. No measured shift was compared for Po. No measured shift was compared for Th.", "limits": "There is no silicon channel, gate metal or fixed charge, and the layer was put at the interface by hand. The potentials have no explicit long-range electrostatics. PET-MAD's energies favour large dipoles more than r²SCAN's do, so it probably exaggerates differences between layers. The slab's free faces can set its gap. The melt's height is fixed by an assumed volume for each oxide, which the added thickness mostly repeats.", "note": "This is one small glass. Its step scatters from glass to glass by 0.6 to 1.2 V, depending on the layer, so only the mean of many is a prediction. A state's shares are as the DFT code divides it among the atoms, and another division would give other shares.", "zero_of_the_shifts": "The blank only adds HfO₂ to HfO₂, which should shift nothing, yet its vacuum step lies 0.26 ± 0.05 V from that of the stack with no layer, for an unknown cause. So the zero of these shifts is unsure by about that much, and those from the blank were mostly more negative than the measured ones.", "threshold_shift_of_all_cells_V": {"mean": -0.834, "standard_error": 0.07, "cells": 127, "mean_from_the_stack_with_no_layer": -0.569}, "r2SCAN": {"vacuum_step_hafnia_less_silica_eV": 0.293, "slab_gap_eV": 2.749, "highest_filled_state_shares": {"O": 0.96, "Si": 0.0, "Hf": 0.04, "Th": 0.0, "Po": 0.0}, "lowest_empty_state_shares": {"O": 0.49, "Si": 0.02, "Hf": 0.04, "Th": 0.1, "Po": 0.35}, "threshold_shift_V": -0.84, "largest_force_left_eV_per_angstrom": 0.111, "dopants": {"Po": {"effective_coordination_number": 3.57, "oxygen_bond_angstrom": 2.053, "share_of_its_oxygens_on_Si": 0.29, "share_of_its_oxygens_on_Hf": 0.43}, "Th": {"effective_coordination_number": 6.32, "oxygen_bond_angstrom": 2.361, "share_of_its_oxygens_on_Si": 0.12, "share_of_its_oxygens_on_Hf": 0.72}}, "Si_O_Si_bridges": 44, "oxygens_on_one_Si": 8, "O_O_bonds": 0}, "structure_from_the_learned_potentials": {"cell_angstrom": [10.5, 10.5, 30.0], "elements": "O O Si Si O O O O O Si O O O Si Si Si O O Si O Si O O Si O Si O Si O O O O O O O Si Si O Si O Si Si Si O O O Si Si O Si O O O O Si O O Si O O O O O O Si O O O O O Si O Hf O O O O Hf Hf Hf O O O O O Hf O Hf O Hf O O O O Hf Hf O O Hf O O O Hf Hf Hf O O O O Hf O O Hf O O Hf Hf O O O O O O O O Hf O Hf O O O O Hf O O O Hf Hf O Hf O O Hf O O Th O O Po O Th O O Th Th O Po O O Po O O O O O O O Po", "tags": "010111000101001111101011001110110110000000100001010000011011101101010011221212221111212121112222121211121222112221121122122111121112122122211212111111111111111111111111", "positions_angstrom": [[4.548, 9.423, 6.448], [9.439, 3.632, 9.675], [1.286, 8.733, 9.057], [0.679, 0.914, 10.021], [10.231, 2.037, 13.144], [4.093, 2.742, 11.243], [8.358, 1.677, 8.618], [8.595, 7.397, 7.912], [8.01, 4.345, 7.724], [4.3, 6.722, 10.379], [7.079, 8.586, 5.959], [1.304, 2.005, 11.03], [4.397, 6.359, 8.835], [4.321, 5.8, 7.339], [4.118, 9.462, 11.416], [0.742, 2.932, 12.232], [9.124, 8.682, 10.292], [7.124, 7.54, 12.08], [9.145, 4.675, 10.885], [0.946, 1.65, 8.6], [9.384, 7.408, 9.339], [2.76, 8.645, 8.37], [5.963, 1.453, 9.858], [6.665, 5.959, 12.206], [8.089, 6.135, 5.732], [7.242, 4.876, 6.379], [2.621, 7.745, 14.721], [4.356, 1.706, 9.983], [3.791, 0.28, 10.545], [6.336, 0.711, 5.476], [4.689, 8.297, 10.469], [6.065, 7.372, 16.385], [6.229, 2.314, 7.516], [2.325, 8.764, 18.915], [6.336, 5.791, 13.773], [0.662, 1.818, 6.99], [0.393, 9.435, 6.383], [3.767, 2.085, 8.45], [6.037, 2.273, 5.918], [2.039, 2.406, 6.414], [8.977, 3.139, 8.187], [6.831, 1.205, 8.516], [10.437, 0.529, 13.754], [0.237, 0.528, 6.084], [6.647, 10.227, 7.895], [4.456, 2.57, 5.777], [3.451, 2.866, 7.033], [9.085, 9.938, 11.314], [1.895, 8.942, 5.941], [3.674, 2.788, 12.831], [9.952, 2.892, 6.905], [6.951, 3.549, 5.407], [3.434, 4.455, 7.315], [9.718, 8.455, 5.789], [8.378, 7.651, 6.324], [5.238, 9.599, 12.577], [8.818, 8.774, 16.168], [3.227, 8.516, 6.796], [9.654, 0.714, 10.522], [2.116, 3.299, 13.01], [2.845, 8.981, 12.347], [3.613, 6.975, 6.468], [7.782, 4.797, 11.797], [5.368, 5.829, 11.223], [6.135, 9.835, 6.398], [9.057, 6.115, 10.196], [0.512, 7.299, 9.234], [7.563, 10.107, 11.778], [0.296, 9.447, 7.996], [5.799, 5.492, 6.773], [6.754, 9.025, 12.68], [1.311, 9.892, 10.199], [1.674, 0.069, 23.064], [5.508, 8.823, 22.584], [1.61, 7.047, 21.008], [0.305, 0.073, 24.536], [2.034, 4.883, 16.185], [9.51, 1.819, 24.164], [1.673, 7.069, 23.062], [9.51, 8.817, 24.166], [2.218, 3.038, 18.125], [9.625, 10.185, 20.337], [6.54, 1.756, 18.81], [9.727, 7.261, 20.441], [5.554, 7.072, 24.542], [4.68, 2.366, 15.502], [8.365, 0.069, 24.592], [5.628, 5.327, 20.509], [2.785, 1.819, 22.78], [5.138, 7.642, 18.148], [0.858, 0.807, 18.351], [9.898, 0.525, 15.248], [0.306, 7.072, 24.537], [8.365, 3.57, 24.591], [4.258, 8.818, 24.168], [6.922, 7.069, 23.069], [7.084, 8.695, 18.687], [0.258, 5.325, 22.579], [2.891, 0.033, 18.233], [8.033, 1.819, 22.78], [3.845, 0.934, 19.63], [4.237, 6.366, 19.5], [8.192, 6.957, 19.261], [1.673, 3.569, 23.063], [3.343, 4.749, 18.28], [8.365, 7.068, 24.593], [5.554, 0.071, 24.541], [8.034, 5.32, 22.779], [4.632, 4.046, 16.658], [5.333, 1.931, 20.417], [8.036, 8.818, 22.78], [5.554, 3.571, 24.543], [4.257, 5.319, 24.169], [6.642, 5.581, 18.691], [1.51, 5.633, 18.729], [4.258, 1.818, 24.169], [10.198, 10.159, 17.076], [7.068, 9.051, 14.244], [0.259, 8.824, 22.58], [5.507, 5.324, 22.585], [6.903, 6.883, 20.881], [0.305, 3.57, 24.535], [3.113, 3.57, 24.591], [1.657, 9.574, 16.368], [4.609, 9.467, 17.494], [0.383, 1.621, 20.38], [6.699, 3.588, 20.872], [6.923, 0.068, 23.069], [6.568, 0.294, 20.963], [9.117, 4.975, 19.681], [1.116, 3.506, 20.834], [3.113, 0.069, 24.591], [7.906, 0.192, 19.555], [0.258, 1.824, 22.578], [2.787, 8.82, 22.776], [6.332, 1.455, 15.704], [9.51, 5.319, 24.165], [6.922, 3.57, 23.069], [5.507, 1.824, 22.585], [0.421, 5.453, 20.466], [1.552, 0.074, 20.948], [3.112, 7.069, 24.59], [0.706, 8.757, 20.294], [2.785, 5.32, 22.778], [10.37, 8.521, 18.271], [6.767, 9.881, 16.318], [3.954, 1.419, 13.691], [3.306, 1.132, 16.332], [8.524, 6.906, 15.462], [4.545, 3.706, 13.894], [1.328, 7.156, 16.977], [3.267, 5.794, 13.214], [10.425, 4.31, 11.865], [7.986, 3.554, 18.459], [4.503, 5.846, 15.06], [9.923, 9.851, 12.732], [3.006, 9.929, 14.772], [8.895, 6.252, 17.342], [4.373, 3.765, 19.746], [1.155, 3.038, 16.429], [9.837, 3.459, 17.162], [0.015, 6.809, 15.094], [2.736, 6.633, 10.814], [3.634, 6.628, 17.123], [9.019, 2.056, 19.782], [8.422, 0.428, 17.57], [1.553, 0.374, 13.784], [1.916, 7.103, 12.7]]}, "structure_after_r2SCAN": {"cell_angstrom": [10.5, 10.5, 30.0], "elements": "O O Si Si O O O O O Si O O O Si Si Si O O Si O Si O O Si O Si O Si O O O O O O O Si Si O Si O Si Si Si O O O Si Si O Si O O O O Si O O Si O O O O O O Si O O O O O Si O Hf O O O O Hf Hf Hf O O O O O Hf O Hf O Hf O O O O Hf Hf O O Hf O O O Hf Hf Hf O O O O Hf O O Hf O O Hf Hf O O O O O O O O Hf O Hf O O O O Hf O O O Hf Hf O Hf O O Hf O O Th O O Po O Th O O Th Th O Po O O Po O O O O O O O Po", "tags": "010111000101001111101011001110110110000000100001010000011011101101010011221212221111212121112222121211121222112221121122122111121112122122211212111111111111111111111111", "positions_angstrom": [[4.548, 9.423, 6.448], [9.481, 3.628, 9.651], [1.286, 8.733, 9.057], [0.68, 0.908, 10.019], [10.262, 1.998, 13.138], [4.084, 2.731, 11.206], [8.358, 1.677, 8.618], [8.595, 7.397, 7.912], [8.01, 4.345, 7.724], [4.287, 6.696, 10.381], [7.079, 8.586, 5.959], [1.313, 2.0, 11.013], [4.397, 6.359, 8.835], [4.321, 5.8, 7.339], [4.115, 9.418, 11.408], [0.766, 2.903, 12.239], [9.127, 8.686, 10.274], [7.142, 7.509, 11.982], [9.179, 4.655, 10.87], [0.946, 1.65, 8.6], [9.388, 7.401, 9.34], [2.76, 8.645, 8.37], [5.965, 1.448, 9.852], [6.691, 5.928, 12.14], [8.089, 6.135, 5.732], [7.242, 4.876, 6.379], [2.773, 7.646, 14.668], [4.356, 1.682, 9.975], [3.811, 0.253, 10.542], [6.336, 0.711, 5.476], [4.691, 8.27, 10.449], [6.171, 7.228, 16.274], [6.229, 2.314, 7.516], [2.462, 8.644, 18.809], [6.421, 5.761, 13.712], [0.662, 1.818, 6.99], [0.393, 9.435, 6.383], [3.767, 2.085, 8.45], [6.037, 2.273, 5.918], [2.039, 2.406, 6.414], [8.977, 3.139, 8.187], [6.831, 1.205, 8.516], [10.482, 0.482, 13.735], [0.237, 0.528, 6.084], [6.647, 10.227, 7.895], [4.456, 2.57, 5.777], [3.451, 2.866, 7.033], [9.084, 9.931, 11.299], [1.895, 8.942, 5.941], [3.705, 2.74, 12.803], [9.952, 2.892, 6.905], [6.951, 3.549, 5.407], [3.434, 4.455, 7.315], [9.718, 8.455, 5.789], [8.378, 7.651, 6.324], [5.244, 9.523, 12.569], [8.955, 8.661, 16.032], [3.227, 8.516, 6.796], [9.652, 0.712, 10.509], [2.145, 3.233, 13.021], [2.849, 8.915, 12.322], [3.613, 6.975, 6.468], [7.791, 4.752, 11.725], [5.378, 5.793, 11.185], [6.135, 9.835, 6.398], [9.095, 6.102, 10.198], [0.512, 7.299, 9.234], [7.552, 10.09, 11.734], [0.296, 9.447, 7.996], [5.799, 5.492, 6.773], [6.776, 8.976, 12.632], [1.316, 9.892, 10.193], [1.862, -0.054, 22.964], [5.697, 8.7, 22.485], [1.783, 6.918, 20.9], [0.494, -0.05, 24.437], [2.09, 4.788, 16.029], [9.699, 1.696, 24.064], [1.861, 6.946, 22.963], [9.699, 8.694, 24.067], [2.356, 2.919, 17.99], [9.804, 10.078, 20.26], [6.696, 1.651, 18.725], [9.892, 7.144, 20.367], [5.742, 6.949, 24.443], [4.788, 2.253, 15.416], [8.554, -0.054, 24.493], [5.796, 5.211, 20.429], [2.974, 1.696, 22.68], [5.299, 7.489, 18.075], [1.019, 0.69, 18.248], [9.972, 0.479, 15.234], [0.494, 6.949, 24.438], [8.554, 3.447, 24.491], [4.446, 8.695, 24.068], [7.11, 6.946, 22.969], [7.216, 8.559, 18.568], [0.447, 5.202, 22.48], [3.046, -0.098, 18.142], [8.222, 1.696, 22.681], [4.026, 0.82, 19.502], [4.396, 6.246, 19.435], [8.369, 6.853, 19.172], [1.862, 3.446, 22.964], [3.49, 4.613, 18.229], [8.553, 6.945, 24.494], [5.742, -0.052, 24.442], [8.223, 5.197, 22.68], [4.735, 3.929, 16.571], [5.492, 1.812, 20.336], [8.224, 8.696, 22.681], [5.742, 3.448, 24.443], [4.446, 5.196, 24.069], [6.785, 5.49, 18.58], [1.65, 5.498, 18.627], [4.447, 1.695, 24.07], [10.341, 10.044, 17.024], [7.121, 8.965, 14.184], [0.447, 8.701, 22.481], [5.696, 5.201, 22.486], [7.087, 6.756, 20.775], [0.494, 3.448, 24.436], [3.301, 3.447, 24.491], [1.75, 9.444, 16.26], [4.745, 9.317, 17.37], [0.563, 1.51, 20.307], [6.875, 3.472, 20.746], [7.111, -0.055, 22.97], [6.723, 0.172, 20.861], [9.277, 4.884, 19.573], [1.302, 3.39, 20.726], [3.302, -0.054, 24.492], [8.095, 0.125, 19.5], [0.447, 1.701, 22.478], [2.975, 8.697, 22.677], [6.433, 1.35, 15.588], [9.698, 5.196, 24.066], [7.11, 3.447, 22.969], [5.695, 1.702, 22.485], [0.578, 5.336, 20.386], [1.738, -0.04, 20.835], [3.301, 6.946, 24.49], [0.875, 8.634, 20.229], [2.974, 5.197, 22.679], [10.503, 8.371, 18.173], [6.897, 9.776, 16.28], [3.984, 1.345, 13.618], [3.454, 0.978, 16.236], [8.663, 6.804, 15.376], [4.636, 3.623, 13.829], [1.431, 7.004, 16.892], [3.307, 5.671, 13.163], [10.448, 4.285, 11.866], [8.125, 3.457, 18.39], [4.589, 5.761, 15.007], [9.915, 9.827, 12.709], [3.068, 9.861, 14.685], [9.049, 6.129, 17.217], [4.524, 3.648, 19.676], [1.26, 2.959, 16.333], [9.969, 3.365, 17.031], [0.128, 6.707, 14.93], [2.734, 6.601, 10.823], [3.75, 6.483, 17.068], [9.201, 1.951, 19.673], [8.551, 0.277, 17.508], [1.585, 0.28, 13.737], [1.967, 7.003, 12.744]]}, "run_times": ["melt and quench of 2 cells with the learned potential PET-MAD, 64 runs (168 atoms): 4,283 to 6,099 s each on 4 vCPUs (AMD EPYC).", "r²SCAN relaxation, 128 runs (168 atoms): 510 to 3,477 s each on 16 vCPUs (AMD EPYC, Intel Xeon).", "HSE06 single point, 4 runs (168 atoms): 760 to 1,526 s each on 16 vCPUs (AMD EPYC, Intel Xeon)."]}